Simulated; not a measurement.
{"formula": "NaBa2CeF8", "space_group": "I-4m2", "property": "refractive index and optical absorption", "method": {"name": "r²SCAN+U by independent particles, moved to HSE06's gap, without excitons, local fields, phonons or spin–orbit coupling", "program": "dft", "known_error": "We have no test on magnets, and in our tests on 54 other crystals with direct gaps over 1.2 eV, it missed the refractive index measured below the gap by 3% on average."}, "notes": ["Spin–orbit coupling, which is left out, splits a partly filled f shell, and may change the gap and this spectrum markedly.", "The onsets share the error of HSE06's gap. We have no test on such magnets, and in our tests on 44 magnetic insulators of 3d metals HSE06 missed the measured gap by 0.7 eV on average.", "The remaining notes are on the crystal's structure and ground state.", "In our tests on UO₂, CeO₂ and CeF₃, the gap in r²SCAN+U was about 1 to 3 eV too narrow (against the measured gaps in Chen and Kaltsoyannis, J. Phys. Chem. C 126, 11426, 2022; Lukens et al., Chemical Science, 2023; and Itoh et al., Journal of Luminescence, 2009).", "r²SCAN+U can choose the wrong magnetic order, or give one to a crystal that really has none."], "caution": "Some of these results are doubtful; see the notes after them.", "structure": {"cell": {"a": 5.958, "c": 11.833}, "sites": [["Na", "2a", 0, 0, 0], ["Ba", "2b", 0, 0, 0.5], ["Ba", "2c", 0, 0.5, 0.25], ["Ce", "2d", 0, 0.5, 0.75], ["F", "16j", 0.2301, 0.262, 0.8693]], "relaxed_in": "r²SCAN+U (U = 1 eV on Ce)", "starting_structure": "a calculated one from the Alexandria database"}, "values": {"refractive_index_at_long_wavelengths": 1.47, "electronic_permittivity": 2.15, "refractive_index_at_589_nm": 1.47, "birefringence_at_long_wavelengths": 0.004, "birefringence_at_589_nm": 0.004, "abbe_number": 100, "onset_of_direct_absorption_at_1_per_μm_eV": 6.26, "onset_above_band_gap_eV": 1.56, "onset_of_direct_absorption_at_10_per_μm_eV": 10.02, "direct_absorption_at_589_nm_per_μm": 0, "efficiency_of_an_ideal_solar_cell_0.5_μm_thick_by_direct_absorption_percent": 0.0}, "ground_state": {"method": "r²SCAN+U", "program": "dft", "energy_above_hull_meV_per_atom": 48, "magnetic_order": "ferromagnetic", "kind_of_order_is_decided_in_this_method": false}, "notes_on_the_results": {"notes": ["Every transition is moved up by 2.66 eV, which makes the least direct gap 4.70 eV, as in HSE06. That is also its band gap.", "The transition across r²SCAN+U's least direct gap, at Γ, is forbidden or nearly so: its Kane energy 2|p|²/m is under 0.01 eV. No transition at that point up to 3.0 eV higher has a mean Kane energy of 1 eV.", "Direct absorption that is under 1 per μm, but can still matter in a thick piece, begins at the least direct gap of 4.70 eV.", "Some polarisation reaches 1 per μm at 6.10 eV, and each has done so by 8.46 eV. But they don't all reach it at once until 9.19 eV. By axis, it is first reached at 6.22 eV across c and 6.32 eV along c.", "Up to 12 eV, the mean ε₂, smoothed by 0.1 eV, has a peak of 0.12 at 6.6 eV.", "The shift exceeds the gap that it corrects, so the strength of the absorption near the edge is uncertain. Where that absorption is strong, the index is uncertain too, even at long wavelengths. In a magnet one shift for all transitions is crude, and those within an ion's own shell, which colour many such crystals, are missing. Its magnetic order, with its orbitals, has less symmetry than the given structure, and so adds to any difference between polarisations. Domains, or warmth, would average that part out. r²SCAN+U misplaces the f levels of Ce, so the transitions from or to them are unreliable.", "The remaining notes are on the crystal's structure and ground state.", "The magnetic order is undecided, since the lowest states are too close to rank with confidence.", "An order of the f orbitals strains the crystal by up to 0.4% and shifts atoms by up to 0.04 Å, which is averaged out in the structure that is given."]}, "run_times": {"this_property": ["HSE06 single point with band energies (12 atoms, 32 k-points, bands at 4 k-points, spin-polarised): 8.0 min on 16 vCPUs (Intel Xeon).", "r²SCAN+U single point with independent-particle optics, 2 runs (12 atoms, 200 k-points, spin-polarised): 1.7 min (1 k-point for the optics, 41 empty bands) and 13 min (65 empty bands, k·p interpolation between the k-points) on 16 vCPUs (Intel Xeon).", "Together these used 6.1 vCPU-hours."]}}